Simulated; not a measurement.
{"formula": "ScPd2Al", "space_group": "P6_3/mmc", "property": "plasma frequency and Fermi velocity", "method": {"name": "r²SCAN", "program": "The DFT code and BoltzTraP2 26.3.1", "known_error": "In our tests on 28 metals, its plasma frequencies missed the measured ones by 13% in the median and were mostly too high, most of all in the magnets Fe and FeSn, at 1.7 and 2.6 times the measured."}, "notes": ["BoltzTraP2 interpolated the bands from 768 irreducible k-points. The sums over the Fermi surface are at 300 K, without spin–orbit coupling. The plasma frequency is Drude's, unscreened. All electrons are taken to have one mean free path λ, which isn't calculated. Correlations that make electrons heavier are left out."], "values": {"plasma_frequency_eV": 4.96, "rms_fermi_velocity_1e5_m_per_s": 4.87, "resistivity_times_mean_free_path_1e-16_ohm_m2": 10.8, "lowest_plasma_frequency_eV": 3.92, "highest_plasma_frequency_eV": 5.41, "resistivity_times_mean_free_path_along_best_axis_1e-16_ohm_m2": 9.32, "resistivity_times_mean_free_path_along_worst_axis_1e-16_ohm_m2": 15.8}, "structure": {"cell": {"a": 4.262, "c": 8.634}, "sites": [["Sc", "2c", "1/3", "2/3", 0.25], ["Pd", "4f", "1/3", "2/3", 0.585], ["Al", "2a", 0, 0, 0]], "relaxed_in": "r²SCAN", "starting_structure": "a calculated one from the Alexandria database"}, "ground_state": {"method": "r²SCAN", "program": "dft", "energy_above_hull_meV_per_atom": 41, "magnetic_order": "none"}, "notes_on_the_results": {"notes": ["The plasma frequency is 5.41 eV in the ab plane and 3.92 along c, with a root mean square of 4.96. On their own k-mesh, these sums have 0.68 states per eV and atom at the Fermi level.", "The resistivity times λ is 9.32 × 10⁻¹⁶ Ω m² in the ab plane and 15.8 along c, with a harmonic mean of 10.8.", "The remaining notes are on the crystal's structure and ground state.", "The crystal lies 41 meV per atom above another structure of this formula, one from the Materials Project in space group Fm-3m."]}, "run_times": {"this_property": ["r²SCAN single point with band energies, 2 runs (8 atoms, 405 k-points): 12 s (bands at 64 k-points) and 17 s (bands at 150 k-points) on 4 vCPUs (AMD EPYC).", "r²SCAN single point with band energies, 5 runs (8 atoms, 405 k-points): from 6 s (bands at 320 k-points) to 16 s (bands at 768 k-points) on 16 vCPUs (AMD EPYC), summing to 45 s.", "BoltzTraP2, band interpolation and Boltzmann transport, 4 runs (8 atoms, 5 bands): from 7 s (64 irreducible k-points) to 11 s (768 irreducible k-points) on 4 vCPUs (Intel Xeon), summing to 32 s.", "Together these used 16 vCPU-minutes."]}}